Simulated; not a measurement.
{"formula": "AgZrSi2O7", "space_group": "C2", "property": "surface energy and band edges", "of": {"face": "(2 0 -1)", "terminations": ["O, with O at 0.59 Å and O at 1.25 Å beneath it as cut", "O, with O at 0.66 Å and O at 0.81 Å beneath it as cut"]}, "method": {"name": "r²SCAN on a slab", "program": "dft"}, "notes": ["The slab's two sides differ, so its energy and stress are their means, and any pair of numbers is in the order of the terminations.", "The slab is bare and stoichiometric. A learned potential (PET-OMat) chose its cut and starting positions, from which r²SCAN relaxed it, with its middle held.", "The remaining notes are on the crystal's structure and ground state.", "r²SCAN can choose the wrong magnetic order, or give one to a crystal that really has none."], "caution": "The crystal's structure or ground state is in some doubt; see the notes after the results.", "values": {"mean_surface_energy_J_per_m2": null, "ionisation_energy_eV": null, "electron_affinity_eV": null}, "structure": {"cell": {"a": 6.837, "b": 8.579, "c": 4.77, "beta": 103.77}, "sites": [["Ag", "2a", 0, 0, 0], ["Zr", "2a", 0, 0.6168, 0], ["Si", "4c", 0.2041, 0.2903, 0.4141], ["O", "2b", 0, 0.2321, 0.5], ["O", "4c", 0.1214, 0.8015, 0.2866], ["O", "4c", 0.1718, 0.4559, 0.251], ["O", "4c", 0.2463, 0.6535, 0.7999]], "relaxed_in": "r²SCAN", "starting_structure": "a calculated one from the Open Quantum Materials Database", "slab": {"atoms": 132, "thickness_A": 18.4, "surface_cell": {"a": 8.58, "b": 10.33, "gamma": 90.0}}}, "ground_state": {"method": "r²SCAN", "program": "dft", "energy_above_hull_meV_per_atom": 72, "magnetic_order": "antiferromagnetic"}, "notes_on_the_results": {"notes": ["The slab, or the cell that it's set against, may not have kept the crystal's state of spins and orbitals, since the slab has under a quarter of that cell's gap. More than 3.5 Å below the face, neighbouring atoms move 0.9 Å against each other as the slab relaxes, so it may no longer be a piece of this crystal. So its figures are unreliable, and none is given as a value.", "The cut breaks 4.5 Zr–O (2.15 Å) and 2.3 Si–O (1.62 Å) bonds per nm², besides 4.5 Ag–O (2.81 Å) contacts, for the two new faces together.", "The remaining notes are on the crystal's structure and ground state.", "Without a U, the gap in r²SCAN of a compound with moments on an open d shell can be several times too narrow."], "on_the_method": {"known_error": "None applies, since it gives no value."}}, "run_times": {"this_property": ["The learned potential PET-OMat, first guess at the structure, which DFT may not use (22 atoms): 11 s on 4 vCPUs (Intel Xeon).", "The learned potential PET-OMat, screening and relaxations of candidate slabs, 6 runs: from 99 s (at most 96 atoms, 1 face) to 14 min (at most 96 atoms, 10 faces) on 16 vCPUs, summing to 35 min.", "r²SCAN single point, 29 runs (spin-polarised): from 12 s (22 atoms, 120 k-points) to 32 min (132 atoms, 42 k-points, cell with vacuum) on 16 vCPUs, summing to 4.1 h.", "r²SCAN single point, 2 runs (132 atoms, 42 k-points, spin-polarised, cell with vacuum): 14 to 17 min each on 32 vCPUs (Intel Xeon).", "r²SCAN relaxation in a fixed cell, 18 runs (spin-polarised, cell with vacuum): from 2.2 min (88 atoms, 9 k-points, 6 steps) to 55 min (132 atoms, 20 k-points, 8 steps) on 16 vCPUs, summing to 3.2 h.", "r²SCAN single point with band energies, 2 runs (132 atoms, 42 k-points, bands at 17 k-points, spin-polarised, cell with vacuum): 18 to 19 min each on 32 vCPUs (Intel Xeon).", "r²SCAN single point with band energies, 2 runs (spin-polarised): 19 s (22 atoms, 72 k-points, bands at 1 k-point) and 17 min (132 atoms, 36 k-points, bands at 14 k-points, cell with vacuum) on 16 vCPUs.", "r²SCAN single point with band energies (22 atoms, 24 k-points, bands at 1 k-point, spin-polarised): 25 s on 4 vCPUs (Intel Xeon).", "HSE06 single point with band energies (22 atoms, 24 k-points, bands at 6 k-points, spin-polarised): 33 s on 16 vCPUs (AMD EPYC).", "Together these used 167 vCPU-hours.", "These runs were for 7 cuts of its faces together."]}}